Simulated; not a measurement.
{"formula": "CrSeS", "space_group": "P6_3mc", "property": "piezoelectric response", "method": {"name": "r²SCAN+rVV10, from the Berry phases and stresses of strained cells, the Born charges and the vibrations at Γ, at 0 K, with those charges from Berry phases, and with the electronic permittivity in PBEsol+U (U = 2.8 eV on Cr), in its magnetic order and averaged over that order's domains", "program": "dft", "known_error": "In our tests of r²SCAN on three crystals like wurtzite, d₃₃ was 2 to 20% from the measured one, and a soft crystal's coefficients, or those whose electrons' and atoms' parts largely cancel, can be much further off; none of those tests was on a magnet."}, "notes": ["The coefficients are the independent ones of one structural domain, in Voigt's notation, with x along a and y in the plane of a and b. e is for a held strain, and d for a free crystal. Both change sign in the inverted crystal.", "The remaining notes are on the crystal's structure and ground state.", "Without a U, the gap in r²SCAN+rVV10 of a compound with moments on an open d shell can be several times too narrow.", "r²SCAN+rVV10 can choose the wrong magnetic order, or give one to a crystal that really has none."], "caution": "Some of these results are doubtful; see the notes after them.", "values": {"largest_longitudinal_e_C_per_m2": null, "largest_longitudinal_d_pC_per_N": null, "largest_shear_d_pC_per_N": null, "size_of_hydrostatic_d_pC_per_N": null, "largest_longitudinal_g_mV_m_per_N": null, "largest_thickness_coupling_k2_percent": null, "largest_shear_thickness_coupling_k2_percent": null, "largest_clamped_film_e31f_C_per_m2": null, "largest_harvesting_figure_GPa": null, "e_C_per_m2": null, "d_pC_per_N": null}, "structure": {"cell": {"a": 3.214, "c": 12.488}, "sites": [["Cr", "2a", 0, 0, 0], ["Se", "2b", "1/3", "2/3", 0.1298], ["S", "2b", "1/3", "2/3", 0.8878]], "relaxed_in": "r²SCAN+rVV10", "starting_structure": "a calculated one from the Open Quantum Materials Database"}, "ground_state": {"method": "r²SCAN+rVV10", "program": "dft", "energy_above_hull_meV_per_atom": 202, "magnetic_order": "antiferromagnetic", "kind_of_order_is_decided_in_this_method": false}, "notes_on_the_results": {"notes": ["Perturbation theory here doesn't take r²SCAN with spin, so the electronic permittivity, on which k² and g rest in part, is PBEsol+U's. HSE06 gave no electronic permittivity. The response to a field didn't converge with the k-points of our usual mesh, and no finer one was run. So PBEsol stood in for HSE06, with a U of 2.8 eV on Cr. In our tests PBEsol+U's value was 8 to 34% above HSE06's in seven magnets, and 81% in one with a narrow gap, so it doesn't compare well with another crystal's in HSE06.", "The numbers that follow are only as calculated, and are too unsure to count as results. In PBEsol+U the gap is only 0.09 eV, under our limit of 0.1 eV, below which the response to a field may not be converged.", "Piezoelectric stress coefficients, with x along a and y in the plane of a and b: e₁₅ = −0.06, e₃₁ = −0.03 and e₃₃ = −0.26 C/m². Strain coefficients, for a free crystal, as calculated but too unsure to count: d₁₅ = −7.0, d₃₁ = 0.4 and d₃₃ = −7.3 pC/N.", "Elastic constants, with the atoms free and no field: C₁₁ = 139, C₁₂ = 37.2, C₁₃ = 13.2, C₃₃ = 36.8 and C₄₄ = 9.3 GPa.", "The longitudinal e is largest in size along c, at −0.26 C/m². Of that, −0.10 comes from the electrons with the atoms held, and −0.16 from the atoms' shifts, to which the vibration at 254 cm⁻¹ (50% Se, 29% S and 20% Cr, by kinetic energy) gives −0.18.", "A plate's most nearly longitudinal thickness vibration has a coupling k² of up to 1.7%, with the plate's normal along c. Along it, the static permittivity with the cell held is 11.5, and the stiffness against stretching is 37 GPa. A shear thickness vibration's k² is up to 0.6%, with the normal along any direction 31° from c. Its motion is along (x, y, z) = (−0.47, 0.00, 0.88) if the normal lies between x and z, with an e of 0.16 C/m² in size and a stiffness at zero field of 24.4 GPa. The static permittivity along that normal is 20.8.", "In a film that its substrate holds in the plane, the transverse coefficient e₃₁,f, which is the charge on its faces for a stretch in the plane, is up to 0.07 C/m² in size, with the film's normal along c. With that normal, e₃₁,f is +0.07 C/m² for any stretch in the plane. Of the +0.07, +0.05 comes from the electrons with the atoms held, and +0.02 from the atoms' shifts. The harvesting figure e₃₁,f²/ε is under 0.1 GPa.", "In size, the largest longitudinal d is 7.3 pC/N, along c. The largest voltage coefficient g of a plate with electrodes on its faces, which is d over the free crystal's permittivity, both along its normal, is 70.2 mV m/N, along c. The largest shear coefficient of any cut is 7.0 pC/N in size, with the field along any direction normal to c, and the shear in a plane that contains the field. The hydrostatic coefficient, which is the polarisation that an equal pressure on all sides gives, is 6.5 pC/N in size. For a field along the polar axis, in whichever sense gives the larger result, the least of the three principal strain coefficients is −0.4 pC/N. That is no further from zero than its error of 0.8 pC/N, so its sign isn't settled.", "For comparison, the crystal was relaxed again and calculated wholly in PBEsol, with a U of 2.8 eV on Cr, without dispersion forces. Its volume there is 3.0% larger. Its gap on the k-mesh is then 0.36 eV. That gives a largest longitudinal e of 0.28 C/m² and d of 34.0 pC/N, though a small error in the forces would change that d by more than a quarter. That relaxation, and any run in PBEsol with phonons or Berry phases, count in this record's times, but not in its values.", "The remaining notes are on the crystal's structure and ground state.", "The magnetic order is undecided, since the states that were compared may fill their orbitals differently.", "In its magnetic order, a distortion strains the crystal by up to 0.6%, which is averaged out in the structure that is given."]}, "run_times": {"this_property": ["r²SCAN+rVV10 finite-difference Γ-point phonons with their ground state (24 atoms, 100 k-points, spin-polarised): 13 min on 16 vCPUs (AMD EPYC).", "r²SCAN+rVV10 single point with Berry-phase polarisation, 26 runs (24 atoms, spin-polarised): from 26 s to 2.2 min (both of those: 126 k-points) on 16 vCPUs, summing to 37 min.", "HSE06 single point (24 atoms, 16 k-points, spin-polarised): 2.3 min on 16 vCPUs (Intel Xeon).", "HSE06 DFPT permittivity and Born charges with their ground state (24 atoms, 16 k-points, spin-polarised): 2.2 h on 32 vCPUs (Intel Xeon).", "PBEsol+U single point, 15 runs (24 atoms, spin-polarised): from 13 s (12 k-points, light settings) to 39 s (18 k-points, light settings) on 4 vCPUs, summing to 5.8 min.", "PBEsol+U single point, 2 runs (24 atoms, spin-polarised): 23 s (96 k-points) and 56 s (100 k-points) on 16 vCPUs.", "PBEsol+U search for the lowest filling of the orbitals, 3 runs (24 atoms, 8 k-points, spin-polarised, light settings): 22 to 33 s each on 4 vCPUs, summing to 79 s.", "PBEsol+U single point with band energies, 5 runs (24 atoms, spin-polarised): from 20 s (100 k-points, bands at 20 k-points) to 81 s (80 k-points, bands at 88 k-points) on 16 vCPUs (AMD EPYC), summing to 3.8 min.", "PBEsol+U DFPT permittivity and Born charges with their ground state (24 atoms, 100 k-points, 400-point k-mesh for the density and further k-points of its own for the field's response, spin-polarised): 30 min on 32 vCPUs (Intel Xeon).", "PBEsol+U relaxation, 2 runs (24 atoms, spin-polarised): 34 s (80 k-points, 4 steps) and 41 s (48 k-points, 8 steps) on 16 vCPUs (AMD EPYC).", "PBEsol+U DFPT Γ-point phonons, permittivity and Born charges with their ground state (24 atoms, 80 k-points, 320-point k-mesh for the density and further k-points of its own for the field's response, spin-polarised): 14 min on 32 vCPUs (AMD EPYC).", "PBEsol+U single point with Berry-phase polarisation, 7 runs (24 atoms, 252 k-points, spin-polarised): 56 s to 2.3 min each on 16 vCPUs, summing to 13 min.", "Together these used 115 vCPU-hours."]}}